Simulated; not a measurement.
{"formula": "BaTiIrO6", "space_group": "P312", "property": "orbital make-up of the electronic states", "method": {"name": "r²SCAN, with Löwdin's projections of the states", "program": "our DFT code", "known_error": "In our tests on 61 crystals, our DFT code and VASP agreed within 0.05 eV on a centre and 1 point on a share nine times in ten, but another choice of orbitals often changes a share by 10 to 60% of itself, and typically moves a centre by 0.1 eV, or by 0.3 for an early metal's d and 0.7 for a metal's p."}, "notes": ["Our DFT code projects the states on free atoms' orbitals, made orthogonal by Löwdin's method, and our own script averages over energy, so counts and shares are approximate.", "A shell's centre is the mean energy of the middle 80% of its filled states, over all its element's atoms, and its marks are the means around their 10% and 90% points. Its count includes its share of the bonds, so a formally empty shell has one too.", "What a shell has below the lowest energy that is counted, as in the 2s bands of N, O and F, is left out, so its count can be short.", "Energies are from the valence-band top, and states are counted down to −12 eV, or −17 for Ba 5p. A shell may have gaps between its marks, so its centre is a mean and needn't be a level. Weight in a distant band can pull a mark far out, and the centre too.", "The shares of the highest filled and the lowest empty state are means over any states that are degenerate with them. Those within 0.3 eV can differ, since a flatter band nearby can outweigh that state.", "The rest of the states lies in shells that aren't named, such as most elements' outer s, or in no orbital, as between the atoms. Most metals' empty p shells aren't projected on, so their neighbours' counts and shares take in part of that weight.", "The empty d shell of Ba is projected on for the shares, and not for the counts.", "The d shell of Ba is wide enough to take in part of the neighbours' states, so its weight in the filled states can be too high.", "These states are calculated without spin–orbit coupling, which would split Ba 5p and Ir 5d.", "The remaining notes are on the crystal's structure and ground state.", "With spin–orbit coupling a gap in r²SCAN is usually too narrow, so it needn't be nearer the real one than the gap without.", "The magnetic orders were compared without spin–orbit coupling, which is strong on Ir, and can change which is lowest.", "r²SCAN can choose the wrong magnetic order, or give one to a crystal that really has none."], "caution": "The crystal's structure or ground state is in some doubt; see the notes after the results.", "structure": {"cell": {"a": 5.192, "c": 5.76}, "sites": [["Ba", "1a", 0, 0, 0], ["Ti", "1d", "1/3", "2/3", 0.5], ["Ir", "1f", "2/3", "1/3", 0.5], ["O", "6l", 0.3868, 0.0052, 0.6881]], "relaxed_in": "r²SCAN", "starting_structure": "a calculated one from the Alexandria database"}, "values": {"filled_shells": {"Ba 5p": {"electrons_per_atom": 5.9, "centre_eV": -10.77, "lower_mark_eV": -10.8, "upper_mark_eV": -9.6}, "Ti 3d": {"electrons_per_atom": 1.9, "centre_eV": -3.54, "lower_mark_eV": -6.0, "upper_mark_eV": -1.3}, "Ir 5d": {"electrons_per_atom": 6.0, "centre_eV": -5.01, "lower_mark_eV": -6.4, "upper_mark_eV": -0.3}, "O 2p": {"electrons_per_atom": 4.9, "centre_eV": -2.92, "lower_mark_eV": -5.9, "upper_mark_eV": -1.0}}, "shares_within_0.3_eV_of_the_valence_band_top_percent": {"O 2p": 58, "Ir 5d": 35, "Ti 3d": 3, "Ba 5d": 1, "the rest": 2}, "shares_within_0.3_eV_of_the_conduction_band_bottom_percent": {"Ir 5d": 50, "O 2p": 40, "Ti 3d": 6, "Ba 5d": 2, "the rest": 2}, "shares_of_the_highest_filled_state_percent": {"O 2p": 60, "Ir 5d": 34, "Ti 3d": 2, "Ba 5d": 1, "the rest": 3}, "shares_of_the_lowest_empty_state_percent": {"Ir 5d": 54, "O 2p": 35, "Ba 5d": 4, "Ti 3d": 4, "the rest": 3}}, "ground_state": {"method": "r²SCAN", "program": "our DFT code", "energy_above_hull_meV_per_atom": 35, "magnetic_order": "antiferromagnetic", "kind_of_order_is_decided_in_this_method": false}, "notes_on_the_results": {"notes": ["The highest energy at which Ba 5p holds most of the states is −10.56 eV, and the next band begins 4.00 eV above that.", "The remaining notes are on the crystal's structure and ground state.", "The magnetic order is undecided, since the states that were compared may fill their orbitals differently.", "Without a U, the gap in r²SCAN of a compound with moments on an open d shell can be several times too narrow."]}, "run_times": {"this_property": ["Our DFT code, r²SCAN single point with density of states, 2 runs (18 atoms, 120 k-points, 770-point k-mesh for the density of states, spin-polarised): 87 s to 1.7 min each on 16 vCPUs (AMD EPYC).", "Of these, the runs added for the analysis of the shells (methods run: r²SCAN) used 23 vCPU-minutes.", "Of these, the runs added for the analysis of the band edges (methods run: r²SCAN) used 27 vCPU-minutes.", "A calculation may also rest on runs that weren't added for it."]}}